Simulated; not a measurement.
{"formula": "Rb2GeS3", "space_group": "C2/m", "property": "point defect", "of": {"defect": "Ge on S's site", "site": ["S", "4g", 0, 0.2552, 0]}, "method": {"name": "r²SCAN+rVV10 supercell at one k-point, searched from several starting structures in PBEsol, corrected for its size, and set against HSE06's band edges", "program": "VASP 6.6.1, with our DFT code for the band edges and the permittivity, and pydefect 0.10.1 for the correction"}, "notes": ["Charges from +4 to −2 were calculated, in a supercell of 48 atoms whose images lie 11.8 Å apart. There, at one mean-value k-point, away from Γ, VASP relaxed 24 defect structures with PBEsol, and then, with r²SCAN+rVV10, the best at each charge that the defect held. A relaxation stops, often at its first step in the second functional, once it is predicted to gain under 4 meV more in the first or 8 meV in the second, and that gain is counted. One that runs out of steps may have up to 50 meV left. The size correction (after Kumagai and Oba) uses a static permittivity of 6.2 to 7.6 by axis. Of three sites it is on the one that is lowest at a charge of −2, by 0.96 and 1.12 eV in PBEsol. Its other charges were started only there, and on another site its levels may differ.", "Only the nearest neighbours are listed, so longer bonds may be left out.", "The remaining notes are on the crystal's structure and ground state.", "The gap in r²SCAN+rVV10 is typically 20 to 30% too narrow, by our tests."], "caution": "Some of these results are doubtful; see the notes after them.", "values": {"stable_charges": null, "transition_levels": null, "formation_energy_with_fermi_level_at_valence_band_top_eV": null, "formation_energy_with_fermi_level_in_mid_gap_eV": null}, "structure": {"cell": {"a": 13.328, "b": 6.864, "c": 9.581, "beta": 124.89}, "sites": [["Rb", "4i", 0.082, 0, 0.3626], ["Rb", "4i", 0.3059, 0, 0.1844], ["Ge", "4i", 0.3804, 0, 0.8144], ["S", "4g", 0, 0.2552, 0], ["S", "4i", 0.2035, 0, 0.7739], ["S", "4i", 0.3873, 0, 0.5949]], "relaxed_in": "r²SCAN+rVV10", "starting_structure": "a measured one from the Crystallography Open Database"}, "ground_state": {"method": "r²SCAN+rVV10", "program": "our DFT code", "energy_above_hull_meV_per_atom": 0, "magnetic_order": "none"}, "notes_on_the_results": {"notes": ["The band edges are HSE06's, by our DFT code, 3.4 eV apart. Aligned by the mean electrostatic potential, HSE06's valence-band top lies 0.43 eV below r²SCAN+rVV10's, and its conduction-band bottom 0.33 eV above r²SCAN+rVV10's, whose gap is 2.64 eV with the supercell's settings. Unless it is said below, a deep level stays put while those edges move, so its depth changes by that edge's shift.", "The defect's levels aren't settled, since at a charge of +4 the whole cell rearranged. Started from the same rearrangement, the perfect supercell gains nothing that matters in PBEsol, so the rearrangement is the defect's own, and reaches too far for this cell.", "The study goes on without counting those runs of the defect, so none of the numbers below is settled. As the Fermi level rises through the gap, the defect's charge goes from +3 to +2, then +1, then 0, then −1. (+3/+2) lies 0.01 eV above the valence-band top and 3.39 eV below the conduction-band bottom. (+2/+1) lies 0.27 eV above the valence-band top and 3.13 eV below the conduction-band bottom. (+1/0) lies 1.00 eV above the valence-band top and 2.39 eV below the conduction-band bottom. (0/−1) lies 2.58 eV above the valence-band top and 0.81 eV below the conduction-band bottom.", "At a charge of −1, with one unpaired electron and 68% of the atoms' spin on one Ge, it has 2 Ge at 2.44 Å and 2 Rb at 3.43 Å, where S had 2 Ge at 2.30 Å and 2 Rb at 3.46 Å, and lies 0.3 Å off the site. At a charge of 0, it has 2 Ge at 2.40 to 2.55 Å, 1 S at 2.50 Å and 1 Rb at 3.40 Å, where S had 2 Ge at 2.30 Å, and lies 0.9 Å off the site. At a charge of +1, with one unpaired electron and 66% of the atoms' spin on two Ge and one S, it has 1 S at 2.40 Å and 2 Ge at 2.45 to 2.69 Å, where S had 2 Ge at 2.30 Å, and lies 1.0 Å off the site. At a charge of +2, it has 1 S at 2.27 Å and 2 Ge at 2.62 Å, where S had 2 Ge at 2.30 Å, and lies 0.6 Å off the site. At a charge of +3, with one unpaired electron and 80% of the atoms' spin on one Ge and five S, it has 1 S at 2.09 Å, where S had 2 Ge at 2.30 Å (of which 2 Ge are now 2.57 Å away), and one S atom has moved 1.2 Å towards the defect's site.", "Formation energy, not settled: 1.84 eV with the Fermi level in mid-gap (0.57 eV at the valence-band top and 1.03 eV at the conduction-band bottom), under the conditions of growth that favour the defect most, with chemical potentials, counted from the elements at 0 K, of 0.00 eV for Ge and −1.01 eV for S, in equilibrium with elemental Ge and solid Rb₃GeS₃ (structure by analogy). Under the conditions that favour it least, it costs 2.73 eV more.", "At a charge of +1 the defect can capture an electron from the conduction-band bottom, which frees 2.39 eV. Its luminescence isn't settled, since its levels aren't, so these numbers are only for information. The atoms then move, by 4.3 amu^½ Å in mass-weighted distance, and give 0.74 eV to phonons, so the emission peaks at 1.66 eV. Of that relaxation, 0.25 eV is the correction for the cell's size, mostly for the ions' polarisation beyond it. The motion and its forces are only those within the cell. By the forces that set off that motion, the phonons' mean energy is 29 meV, and so the Huang–Rhys factor is 25. That makes the band 0.35 eV wide at half its height in the cold, and 0.48 eV at 300 K. The two states' parabolas cross 0.93 eV up, which is the classical barrier to capture without light. Any error in HSE06's gap passes into these energies.", "At a charge of +4 at least one starting structure didn't settle, or rearranged the whole cell, and is left out. That near the valence-band top, and at so high a charge, (+3/+2) and (+2/+1) may not lie in the gap at all, given the error of the correction for the cell's size.", "These further numbers aren't settled. Another state at a charge of +4 isn't counted, since the whole cell rearranged. If it is counted, then by r²SCAN+rVV10's own states, at +4, +3, +2, +1, 0, −1 and −2, the uncounted state at a charge of +4 misses being stable by 0.71 eV.", "The remaining notes are on the crystal's structure and ground state.", "Learned potentials relaxed some other structures of this formula and put them higher, and DFT didn't calculate them, so one may still be lower."], "on_the_method": {"known_error": "This sort of defect wasn't checked systematically, but donors' levels deeper than 0.1 eV were 0.4 eV from measured ones on average, and anion vacancies' 0.6 eV; formation energies were 0.5 eV off for Schottky and Frenkel pairs, nearly all in halides, and a like calculation of neutral oxygen vacancies was 0.8 eV off."}}, "run_times": {"this_property": ["Our DFT code, r²SCAN single point, 2 runs (12 atoms): 7 s (30 k-points) and 13 s (108 k-points) on 4 vCPUs (AMD EPYC).", "Our DFT code, r²SCAN single point with band energies (12 atoms, 30 k-points, bands at 69 k-points): 7 s on 16 vCPUs (AMD EPYC).", "Our DFT code, r²SCAN single point with band energies (12 atoms, 30 k-points, bands at 11 k-points): 9 s on 4 vCPUs (AMD EPYC).", "Our DFT code, HSE06 single point with band energies (12 atoms, 30 k-points, bands at 2 k-points): 1.7 min on 16 vCPUs (Intel Xeon).", "Our DFT code, r²SCAN single point with band energies (12 atoms, 60 k-points, bands at 4 k-points): 12 s on 4 vCPUs (Intel Xeon).", "Our DFT code, r²SCAN DFPT Γ-point phonons, permittivity and Born charges with their ground state (12 atoms, 45 k-points, further k-points of its own for the field's response): 37 s on 16 vCPUs (Intel Xeon).", "pydefect, finite-size charge corrections, 29 runs: 2 to 3 s each on 4 vCPUs, summing to 59 s.", "Its runs, timed or not, include those on the perfect crystal, and any on an element, but not those behind its hull of competing phases."]}}